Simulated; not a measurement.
{"property": "binding energies and charge levels of a defect pair", "host": "wurtzite GaN", "formula": "GaN", "space_group": "P6_3mc", "defect": "P on a site of N next to Sn on a site of Ga", "symbol": "P_N–Sn_Ga", "method": "The defects' values and the gaps are calculated by DFT, and not measured. The main ones are the hybrid HSE06's, with r²SCAN's beside them where those were obtained. The program is the DFT code, a plane-wave PAW code, at 420 eV, with one mean-value k-point in each supercell. In every functional the cell is held at r²SCAN's lattice, and the host's sites and the distances between them are r²SCAN's. At each charge r²SCAN relaxed many starts in the small cell (sites, bonds made or broken, spins and random moves), and the best of those in the main cell. HSE06 then relaxed the best few at the charges that might be stable, with further starts where a carrier might settle on one atom. Charged cells have Kumagai and Oba's correction (Phys. Rev. B 89, 195205), by our own code, with the static permittivity. Band edges are the perfect crystal's in the same functional, a hybrid's from a coarse mesh plus r²SCAN's change to a fine one, and they aren't shifted to the measured gap. As a check of the size, r²SCAN's lowest structures were relaxed again in the large cell. There is no spin–orbit coupling, dispersion term or vibrational energy. Each run's spin is collinear and fixed. Open shells with no net spin were tried only on dangling bonds in a covalent crystal, or where some moments had turned over by themselves. Holes on separate anions were mostly tried only with parallel spins, so their net spin is undecided.", "known_error": "Against 60 measured levels of pairs, most of them in Si and none a deep one in an oxide, this method's HSE06 missed by 0.09 eV on average and by at most 0.42, so close levels or spins may be in the wrong order, and 14 of the 60 came out metastable or at or beyond a band's edge. Against 18 measured binding energies HSE06 missed by 0.21 eV on average and by at most 0.74, nearly always binding too strongly. Other functionals' values weren't checked against measurements. Levels in wide-gap oxides and nitrides are probably less sure, since they move with the share of exact exchange. The large cell moved about 95% of r²SCAN's levels and bindings by 0.09 eV or less, though it tends to move a layered host's further. Searching 61 defects again, with three times the random moves, found a lower state in HSE06 for 5 of them, by 0.2 to 0.5 eV, and at 7 of 183 stable charges.", "definitions": "The two parts are nearest neighbours of their kinds of site, and an interstitial lies beside its partner or on an atom beside it. A binding energy is the separate parts' energy less the pair's, so it's positive where they attract. At a fixed charge the parts share it in the cheapest way that their counted states allow, which may leave a hole (h⁺) or an electron (e⁻) to the crystal. At a given Fermi level each has its own stable charge, and electrons come and go at that level. A neutral defect is the lowest of its neutral state and its charged ones with their carriers given to the crystal, at the band's edge or self-trapped. Each charge has the lowest sites, shape and spin that were found for it, so a level may join states on unlike sites. Levels are thermodynamic. Stable charges, structures and unlabelled values are HSE06's. A level at or just beyond an edge is of a localised state, and may lie inside the real gap, above all where HSE06's is too narrow. Another functional's values are for the same charges, from its own valence band, and may lie outside its own gap. They're left out where no such state was obtained in it, or its lowest isn't counted. A state isn't counted if a carrier has over 30% of its weight spread on the far half of the atoms, so shallow, hydrogen-like levels are missing, and such a donor or acceptor shows as charged across the gap. Nor is one in which the host breaks down at an extreme charge, by joining its anions with more holes than the parts bring or by further atoms leaving their sites, though most that have a milder charge's shape do count, as do most pairs with v_O at +2. Such states weren't searched in full. A state's energy is its cell's less the perfect cell's, with its electrons exchanged at the valence band's top and no reservoir for its atoms. Its nearest atoms are in Å from its middle. An atom's moment is the spin in its share of the cell, which can be a neighbour's dangling bond's. A small v is a vacancy.", "notes_with_values_in_HSE06_unless_they_name_another_method": [], "band_gap_eV": {"HSE06": 3.2, "r2SCAN": 2.35}, "binding_energies": {"at_fixed_charge": [{"reaction": "P_N(0) + Sn_Ga(+1) → P_N–Sn_Ga(+1)", "binding_eV": {"HSE06": -0.12, "r2SCAN": -0.14, "r2SCAN_in_the_large_cell": -0.12}}], "by_fermi_level_in_HSE06": [{"fermi_level": "the valence band's top", "reaction": "P_N(+1) + Sn_Ga(+1) + e⁻ → P_N–Sn_Ga(+1)", "binding_eV": {"HSE06": -0.28}}, {"fermi_level": "mid-gap", "reaction": "P_N(0) + Sn_Ga(+1) → P_N–Sn_Ga(+1)", "binding_eV": {"HSE06": -0.12}}, {"fermi_level": "the conduction band's bottom", "reaction": "P_N(0) + Sn_Ga(+1) → P_N–Sn_Ga(+1)", "binding_eV": {"HSE06": -0.12}}], "between_neutral_defects_in_HSE06": {"binding_eV": {"HSE06": -0.12}, "with_their_carriers_in_the_crystal": ["P_N–Sn_Ga(+1)", "Sn_Ga(+1)"]}, "further_apart_in_r2SCAN": {"charge": 1, "about": "Some pairings beyond nearest neighbours, on the nearest pair's kinds of site, each relaxed once at its spin, with no search. A negative energy means that it's bound more strongly.", "pairings": [{"sites_apart_Å": 3.23, "energy_above_the_nearest_pair_eV": {"r2SCAN": -0.35}}, {"sites_apart_Å": 3.73, "energy_above_the_nearest_pair_eV": {"r2SCAN": -0.22}}, {"sites_apart_Å": 3.74, "energy_above_the_nearest_pair_eV": {"r2SCAN": -0.19}}, {"sites_apart_Å": 3.74, "energy_above_the_nearest_pair_eV": {"r2SCAN": -0.18}}, {"sites_apart_Å": 4.54, "energy_above_the_nearest_pair_eV": {"r2SCAN": -0.09}}, {"sites_apart_Å": 4.54, "energy_above_the_nearest_pair_eV": {"r2SCAN": -0.08}}]}}, "stable_charges_in_HSE06": [1], "charge_transition_levels": [], "parts_alone": {"P_N": {"stable_charges_in_HSE06": [1, 0], "charge_transition_levels": [{"transition": "(+1/0)", "above_valence_band_eV": {"HSE06": 0.16, "r2SCAN": -0.08, "r2SCAN_in_the_large_cell": -0.07}, "below_conduction_band_in_HSE06_eV": 3.04}]}, "Sn_Ga": {"stable_charges_in_HSE06": [1], "charge_transition_levels": []}}, "states": [{"method": "HSE06", "charge": 1, "stable_for_fermi_levels_eV": [0.0, 3.2], "net_spin_μB": 0, "structure": "One P lies on a 4-fold site of N, with 3 Ga at 2.21 to 2.22 Å and 1 Sn at 2.33 Å. One Sn lies on a 4-fold site of Ga, with 3 N at 2.03 Å and 1 P at 2.33 Å. Those two atoms are 2.33 Å apart.", "energy_eV": {"HSE06": -2614.852}, "of_which_Kumagai_Oba_correction_eV": 0.307, "nearest_atoms": ["P 0.00 0.00 1.16", "Sn 0.00 0.00 -1.16", "N 1.71 0.99 -1.64", "N 0.00 -1.98 -1.64", "N -1.72 0.99 -1.64", "Ga 1.84 1.06 1.80", "Ga 0.00 -2.12 1.79", "Ga -1.84 1.06 1.79"], "next_state_found": {"method": "HSE06", "higher_by_eV": {"HSE06": 0.04}, "net_spin_μB": 0, "structure": "One P lies on a 4-fold site of N, with 3 Ga at 2.21 to 2.23 Å and 1 Sn at 2.32 Å. One Sn lies on a 4-fold site of Ga, with 3 N at 2.03 to 2.04 Å and 1 P at 2.32 Å. Those two atoms are 2.32 Å apart."}}, {"method": "HSE06", "charge": 0, "stable_for_fermi_levels_eV": null, "net_spin_μB": 1, "structure": "One P lies on a 4-fold site of N, with 3 Ga at 2.22 to 2.23 Å and 1 Sn at 2.37 Å. One Sn lies 0.45 Å from a 4-fold site of Ga, with 3 N at 2.11 Å and 1 P at 2.37 Å. Those two atoms are 2.38 Å apart. Its largest moments, in μB, are 0.27 on Sn, 0.14 on N, 0.14 on N and 0.12 on N.", "energy_eV": {"HSE06": -2611.303}, "of_which_Kumagai_Oba_correction_eV": 0}, {"method": "HSE06", "charge": -1, "stable_for_fermi_levels_eV": null, "net_spin_μB": 0, "structure": "One P lies on a 4-fold site of N, with 3 Ga at 2.22 to 2.23 Å and 1 Sn at 2.42 Å. One Sn lies 0.61 Å from a 4-fold site of Ga, with 3 N at 2.20 Å, 1 P at 2.42 Å and 2 Ga at 2.73 to 2.74 Å. Those two atoms are 2.42 Å apart.", "energy_eV": {"HSE06": -2607.629}, "of_which_Kumagai_Oba_correction_eV": 0.006}], "search": {"charges_tried": [-1, 0, 1, 2, 3], "r2SCAN_relaxations_in_the_small_cell": 203, "r2SCAN_relaxations_in_the_main_cell": 15, "HSE06_relaxations": 4}, "host_crystal": {"lattice": "relaxed in r²SCAN", "primitive_cell_Å": ["3.1830 0.0000 0.0000", "-1.5915 2.7566 0.0000", "0.0000 0.0000 5.1833"], "atoms_Å": ["Ga 0.0000 1.8377 0.0001", "Ga 1.5915 0.9189 2.5917", "N 0.0000 1.8377 1.9530", "N 1.5915 0.9189 4.5447"], "static_permittivity_in_r2SCAN_xx_yy_zz": [9.6, 9.6, 10.6], "supercells": {"small": {"atoms": 72, "nearest_image_Å": 9.9}, "main": {"atoms": 156, "nearest_image_Å": 12.6, "matrix": [[3, -1, 1], [-2, -3, 2], [1, -2, -2]], "k_point": [0.23, 0.27, 0.25]}, "large": {"atoms": 312, "nearest_image_Å": 16.4}}}, "run_times": ["search of many r²SCAN relaxations, four at a time, in the small cell, 8 runs (72 atoms): 618 to 867 s each on 16 vCPUs (AMD EPYC, Intel Xeon).", "r²SCAN relaxation, in the main cell, 22 runs: 49 to 186 s each on 8 vCPUs (AMD EPYC).", "HSE06 band edges, in the primitive cell (4 atoms): 11 s on 32 vCPUs (AMD EPYC).", "r²SCAN band edges, in the primitive cell, 2 runs (4 atoms): 6 to 9 s each on 32 vCPUs (AMD EPYC).", "HSE06 relaxation, in the main cell, 5 runs: 6 to 13 s each on one H100.", "r²SCAN relaxation, in the large cell: 58 s on 32 vCPUs (AMD EPYC).", "r²SCAN relaxation, in the large cell: 6 s on one H100."]}